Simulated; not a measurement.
{"formula": "CoRhIO6", "space_group": "P-31c", "property": "refractive index and optical absorption", "method": {"name": "r²SCAN by independent particles, moved to HSE06's gap, without excitons, local fields, phonons or spin–orbit coupling", "program": "dft", "known_error": "We have no test on magnets, and in our tests on 54 other crystals with direct gaps over 1.2 eV, it missed the refractive index measured below the gap by 3% on average."}, "notes": ["The onsets share the error of HSE06's gap. In our tests on 44 magnetic insulators of 3d metals, HSE06 missed the measured gap, mostly an edge of absorption, by 0.7 eV on average, and was usually too wide.", "The remaining notes are on the crystal's structure and ground state.", "r²SCAN can choose the wrong magnetic order, or give one to a crystal that really has none."], "caution": "Some of these results are doubtful; see the notes after them.", "structure": {"cell": {"a": 5.1, "c": 8.803}, "sites": [["Co", "2b", 0, 0, 0], ["Rh", "2c", "1/3", "2/3", 0.25], ["I", "2d", "2/3", "1/3", 0.25], ["O", "12i", 0.0137, 0.3548, 0.6308]], "relaxed_in": "r²SCAN", "starting_structure": "a calculated one from the Alexandria database"}, "values": {"refractive_index_at_long_wavelengths": 2.38, "electronic_permittivity": 5.68, "refractive_index_at_589_nm": 2.52, "refractive_index_at_589_nm_by_polarisation": {"across c": 2.62, "along c": 2.29}, "birefringence_at_long_wavelengths": 0.274, "birefringence_at_589_nm": 0.333, "abbe_number": null, "onset_of_direct_absorption_at_1_per_μm_eV": 3.14, "onset_above_band_gap_eV": 0.63, "onset_of_direct_absorption_at_10_per_μm_eV": 3.26, "direct_absorption_at_589_nm_per_μm": 0, "efficiency_of_an_ideal_solar_cell_0.5_μm_thick_by_direct_absorption_percent": 2.7}, "ground_state": {"method": "r²SCAN", "program": "dft", "energy_above_hull_meV_per_atom": 109, "magnetic_order": "antiferromagnetic"}, "notes_on_the_results": {"notes": ["Every transition is moved up by 1.54 eV, which makes the least direct gap 2.89 eV, as in HSE06. The band gap in HSE06 is 2.52 eV, and without phonons nothing is absorbed between the two.", "The transition across r²SCAN's least direct gap, at Γ, is forbidden or nearly so: its Kane energy 2|p|²/m is under 0.01 eV. The first transition at that point whose mean Kane energy is 1 eV or more lies 1.68 eV higher.", "Up to 10 eV, the mean ε₂, smoothed by 0.1 eV, has peaks of 5.5 at 4.2 eV, 5.7 at 4.9 eV and 7.3 at 8.0 eV.", "The mean index rises by 0.1294 from 656 to 486 nm, for an Abbe number of 11.7, which doesn't count, since with phonons the crystal would absorb some of that light across its indirect gap.", "Sunlight (AM1.5G) offers 6.0 mA/cm² above the band gap of 2.52 eV, of which a film 500 nm thick on a mirror, with no reflection at its front, absorbs 1.4 by direct transitions. With only the radiative loss of a perfect absorber with that gap, a film's efficiency would be 2.7%. With so indirect a gap a real film also absorbs with a phonon's help, as silicon does, and could be far more efficient. That is as uncertain as the absorption near the edge.", "The shift exceeds the gap that it corrects, so the strength of the absorption near the edge is uncertain. Where that absorption is strong, the index is uncertain too, even at long wavelengths. In a magnet one shift for all transitions is crude, and those within an ion's own shell, which colour many such crystals, are missing. If p, d or f levels of I form a band edge, spin–orbit coupling mixes them, which can brighten a weak or forbidden transition, though not one that parity forbids.", "The remaining notes are on the crystal's structure and ground state.", "Without a U, the gap in r²SCAN of a compound with moments on an open d shell can be several times too narrow."]}, "run_times": {"this_property": ["HSE06 single point with band energies (18 atoms, 48 k-points, bands at 4 k-points, spin-polarised): 82 s on 16 vCPUs (Intel Xeon).", "r²SCAN single point with independent-particle optics (18 atoms, 320 k-points, 154 bands, k·p interpolation between the k-points, spin-polarised): 1.8 min on 16 vCPUs (Intel Xeon).", "r²SCAN single point with independent-particle optics (18 atoms, 320 k-points, 1 k-point for the optics, 43 empty bands, spin-polarised): 93 s on 16 vCPUs (Intel Xeon).", "Together these used 76 vCPU-minutes."]}}